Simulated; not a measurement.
{"formula": "Cu(O2)F2", "space_group": "C2/m", "property": "electric field gradients and quadrupole couplings", "method": {"name": "r²SCAN+rVV10", "program": "dft", "known_error": "In our tests on 74 crystals, none a known magnet or with a U, 83 quadrupole couplings lay typically 10% from the measured ones, but small ones can be far off, and in four salts with nearly degenerate d orbitals Fe's Mössbauer splittings were mostly 1.6 to 3 times too large."}, "notes": ["The gradients are for atoms at rest. Vzz is the tensor's principal value of largest size. A coupling is the size of eQVzz/h, for the isotope's tabulated quadrupole moment Q (Stone, IAEA, INDC(NDS)-0833, 2021).", "The gradients are those of the magnetic state, whose order, uneven filling of the orbitals or slight distortion can give a site a gradient or an asymmetry that the structure's symmetry forbids. Where it makes a site's atoms differ, the largest is given. An NQR line leaves out the hyperfine field of that order, which would split it.", "The remaining notes are on the crystal's structure and ground state.", "Without a U, the gap in r²SCAN+rVV10 of a compound with moments on an open d shell can be several times too narrow.", "r²SCAN+rVV10 can choose the wrong magnetic order, or give one to a crystal that really has none."], "caution": "The crystal's structure or ground state is in some doubt; see the notes after the results.", "structure": {"cell": {"a": 6.137, "b": 2.875, "c": 7.401, "beta": 92.64}, "sites": [["Cu", "2a", 0, 0, 0], ["O", "4i", 0.0603, 0, 0.5666], ["F", "4i", 0.3562, 0, 0.8732]], "relaxed_in": "r²SCAN+rVV10", "starting_structure": "a calculated one from the Alexandria database"}, "values": {"sites": {"Cu": {"Vzz_1e21_V_per_m2": -18.1, "asymmetry": 0.15, "Vzz_axis": "at 89° to its shortest bond (to F)", "isotope": "63Cu", "quadrupole_coupling_size_MHz": 96.4, "highest_NQR_line_MHz": 48.4}, "O": {"Vzz_1e21_V_per_m2": 14.3, "asymmetry": 0.02, "isotope": "17O", "quadrupole_coupling_size_MHz": 8.84, "highest_NQR_line_MHz": 2.65}, "F": {"Vzz_1e21_V_per_m2": -7.98, "asymmetry": 0.55}}}, "ground_state": {"method": "r²SCAN+rVV10", "program": "dft", "energy_above_hull_meV_per_atom": 54, "magnetic_order": "ferrimagnetic", "kind_of_order_is_decided_in_this_method": false}, "notes_on_the_results": {"notes": ["By Löwdin's projections, Cu's d orbitals hold 9.19 electrons, and dxy + dx²−y² − (dxz + dyz)/2 − dz² is −0.71, with z along the axis of Vzz. These counts move charge from anions to cations, so they compare only between sites with like neighbours, and to about 0.03 electron. A positive imbalance makes Vzz more positive, but uneven p orbitals, which aren't counted, often outweigh it.", "The remaining notes are on the crystal's structure and ground state.", "The magnetic order is undecided, since the orders that were compared may have ended in different structures or states.", "In its magnetic order, a distortion strains the crystal by up to 0.4% and shifts atoms by up to 0.02 Å, which is averaged out in the structure that is given."]}, "run_times": {"this_property": ["r²SCAN+rVV10 single point with electric field gradients (10 atoms, 324 k-points, spin-polarised): 2.5 min on 4 vCPUs (Intel Xeon).", "r²SCAN+rVV10 single point (10 atoms, 324 k-points, spin-polarised): 3.1 min on 4 vCPUs (Intel Xeon).", "Together these used 23 vCPU-minutes."]}}